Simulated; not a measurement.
{"formula": "La2CrO2Se2", "space_group": "P-1", "property": "lattice thermal conductivity", "of": {"temperature_K": 600}, "method": {"name": "the phonons' Boltzmann equation with three-phonon, four-phonon and isotope scattering but none by spins, and wave-like tunnelling between branches, on forces from r²SCAN", "program": "The DFT code, phono3py 4.13 and FourPhonon 1.3, with our own scripts for the force constants", "known_error": "In our test of r²SCAN near 300 K on 7 crystals with such strongly damped phonons, it was typically a factor of 1.4 from the measured value, and mostly too low. None of those was a metal or a magnet, or held hydrogen."}, "notes": ["The crystal is taken as perfectly ordered, and any mixing of its elements on one kind of site, as in a solid solution, would usually lower the conductivity, and greatly if their masses differ widely.", "The conductivity is a mean over directions, for the perfect lattice as it is at 0 K, whether or not that survives to this temperature.", "The force constants were fitted to the forces in 100 randomly displaced supercells, with Born charges found by perturbation theory with PBEsol+U, on the crystal as relaxed in that, with a U of 2.8 eV on Cr.", "The forces are those of the antiferromagnetic state that was calculated, at 0 K. Heat that the spins carry is left out, and so is their scattering of phonons. That scattering would lower the lattice's part, above all where the spins are disordered. In our test at 300 K, MnF₂, MnO and MnTe, and NiO and Fe₂O₃ with a U, came out at 0.7 to 1.4 times their measured conductivities, but Cr₂O₃ at 3.4 times.", "The strongest bonds set the cubic forces' share, which says little of a loosely held atom.", "The carriers' medians are weighted by the heat that each mode carries, and that of the free path needn't be the product of the other two. These medians follow whichever modes still carry the heat, so more scattering can raise them.", "Branches are counted from the lowest at each wavevector.", "The phonons' mesh has 1,683 wavevectors, and a listed mode's share of the heat is that of all its equivalent wavevectors together. The modes nearest Γ also stand for the longer waves that the mesh misses, so their shares, and those of the lowest frequencies, depend on the mesh. The four-phonon rates are sampled at random, so the lifetime and share of a mode that is scattered mostly that way can be far off.", "Tunnelling between branches is in the conductivity, and is left out of the shares of the heat and of the medians.", "The heat capacity and the diffusivity too are the vibrations' alone.", "Wavevectors q are in the reciprocal axes of the conventional cell.", "The remaining notes are on the crystal's structure and ground state.", "r²SCAN can choose the wrong magnetic order, or give one to a crystal that really has none.", "r²SCAN puts the magnetic metals Cr, Fe and Co too low in energy beside many of their compounds, so this crystal's energy above the hull may be too high."], "caution": "Some of these results are doubtful; see the notes after them.", "values": {"conductivity_W_per_m_K": 1.6, "conductivity_by_axis_W_per_m_K": {"a": 1.8, "b": 2.0, "c": 1.3}, "principal_conductivities_W_per_m_K": [1.1, 1.8, 2.0], "isotopically_pure_conductivity_W_per_m_K": 1.6, "conductivity_in_100_nm_grains_W_per_m_K": 1.4, "conductivity_by_axis_within_one_100_nm_grain_W_per_m_K": {"a": 1.6, "b": 1.7, "c": 1.1}, "frequency_below_which_heat_is_carried_in_100_nm_grains_cm-1": {"50%": 65, "90%": 379}, "percent_of_heat_by_the_lowest_three_branches_in_100_nm_grains": 61, "lattice_thermal_diffusivity_mm2_per_s": 0.82, "isochoric_heat_capacity_MJ_per_m3_K": 2.0, "heat_carriers": {"median_free_path_nm": 6.3, "median_speed_km_per_s": 2.3, "median_lifetime_ps": 2.8, "percent_of_heat_capacity_that_carries_half_the_heat": 1.8}, "frequency_below_which_heat_is_carried_cm-1": {"50%": 55, "90%": 356}, "percent_of_heat_by_frequency_cm-1": {"0 to 50": 46, "50 to 100": 26, "100 to 150": 12, "150 to 200": 4, "200 to 250": 0, "250 to 300": 0, "300 to 350": 2, "350 to 400": 4, "400 to 450": 4, "over 450": 3}, "percent_of_heat_by_branch": {"1": 18, "2": 31, "3": 18, "4": 2, "5": 2, "6": 2, "7 to 21": 27}, "modes_that_carry_the_most_heat": [{"branch": 2, "at": "q = (0, 0, 1/9)", "equivalent_wavevectors": 2, "frequency_cm-1": 17, "speed_km_per_s": 2.8, "lifetime_ps": 79, "percent_of_heat": 2.9}, {"branch": 2, "at": "q = (1/17, 0, 0)", "equivalent_wavevectors": 2, "frequency_cm-1": 13, "speed_km_per_s": 2.9, "lifetime_ps": 58, "percent_of_heat": 2.0}, {"branch": 3, "at": "q = (0, 1/11, 0)", "equivalent_wavevectors": 2, "frequency_cm-1": 29, "speed_km_per_s": 5.1, "lifetime_ps": 17, "percent_of_heat": 1.9}, {"branch": 3, "at": "q = (0, 1/11, 1/9)", "equivalent_wavevectors": 2, "frequency_cm-1": 33, "speed_km_per_s": 4.9, "lifetime_ps": 15, "percent_of_heat": 1.6}, {"branch": 2, "at": "q = (0, 1/11, 0)", "equivalent_wavevectors": 2, "frequency_cm-1": 16, "speed_km_per_s": 2.9, "lifetime_ps": 35, "percent_of_heat": 1.3}, {"branch": 2, "at": "q = (1/17, 0, 1/9)", "equivalent_wavevectors": 2, "frequency_cm-1": 21, "speed_km_per_s": 2.8, "lifetime_ps": 32, "percent_of_heat": 1.1}, {"branch": 3, "at": "q = (1/17, 1/11, 1/9)", "equivalent_wavevectors": 2, "frequency_cm-1": 33, "speed_km_per_s": 4.7, "lifetime_ps": 9.9, "percent_of_heat": 1.0}, {"branch": 3, "at": "q = (1/17, 0, 0)", "equivalent_wavevectors": 2, "frequency_cm-1": 23, "speed_km_per_s": 4.4, "lifetime_ps": 12, "percent_of_heat": 1.0}], "heat_capacity_weighted_anharmonic_linewidth_percent_of_frequency": 5.2, "that_linewidth_without_four_phonon_scattering_percent": 3.0, "cubic_forces_at_classical_thermal_displacements_percent_of_harmonic": 25, "four_phonon_percent_of_heat_carrying_phonons_scattering": 24, "tunnelling_percent_of_conductivity": 14}, "structure": {"cell": {"a": 3.992, "b": 6.1, "c": 6.68, "alpha": 68.43, "beta": 74.63, "gamma": 71.09}, "sites": [["La", "2i", 0.2061, 0.3548, 0.2552], ["Cr", "1a", 0, 0, 0], ["O", "2i", 0.1905, 0.691, 0.9206], ["Se", "2i", 0.4042, 0.7988, 0.3146]], "relaxed_in": "r²SCAN", "starting_structure": "a calculated one from the Open Quantum Materials Database"}, "ground_state": {"method": "r²SCAN", "program": "dft", "energy_above_hull_meV_per_atom": 7, "magnetic_order": "antiferromagnetic"}, "notes_on_the_results": {"notes": ["The direction of the lowest principal value lies 12° from the normal to a and b.", "The conductivity would be 40% higher without four-phonon scattering, and 1% lower in the relaxation-time approximation.", "Our own correction for the longest sound waves, which phono3py's mesh samples poorly, gives 9% of the conductivity.", "The grains' walls are taken to scatter every phonon. The conductivity in grains includes 0.22 W/(m K) of tunnelling, which was calculated again with the walls' scattering added to the modes' widths. The values by axis within one grain include tunnelling.", "Tunnelling isn't calculated again for the mean values without four-phonon scattering and with one isotope of each element, but is held at 0.22 W/(m K).", "By the fitted force constants, the lowest optical mode at Γ is 70 cm⁻¹, moving the atoms mostly along a, with 94% of its kinetic energy on Se; and the lowest mode of the waves that double the cell, at q = (0, 0, 1/2), is 39 cm⁻¹, moving the atoms mostly along a, with 64% of its kinetic energy on La, 17% on Se and 12% on Cr. Under 40 cm⁻¹ the fit can be off by tens of cm⁻¹, and can hide a weak instability. A mode can be low because its atoms are heavy, so these shares needn't show which atom is held most loosely.", "At 600 K its phonons are strongly damped. Heat then also shifts their frequencies, which is left out, and can change the value by a third or more.", "A separate calculation of its harmonic spectrum, by frozen waves, found no imaginary mode at its own wavevectors.", "The remaining notes are on the crystal's structure and ground state.", "The crystal's relaxation began in space group C2/m with 7 atoms in the primitive cell, and didn't keep that symmetry.", "The pattern of the opposed spins is in doubt, since the order that was lowest in rougher runs seems to lack a change of structure by which the ground state gained.", "Without a U, the gap in r²SCAN of a compound with moments on an open d shell can be several times too narrow."]}, "run_times": {"this_property": ["Drawing of randomly displaced supercells: 2 s on 4 vCPUs (AMD EPYC).", "r²SCAN single point, 104 runs (spin-polarised): from 10 s (42 atoms, 6 k-points) to 2.7 min (70 atoms, 9 k-points) on 16 vCPUs, summing to 84 min.", "PBEsol+U single point, 4 runs (14 atoms, spin-polarised): from 15 s (3×3×3 k-mesh, light settings) to 27 s (36 k-points) on 4 vCPUs (Intel Xeon), summing to 77 s.", "PBEsol+U single point (14 atoms, 175 k-points, spin-polarised): 12 s on 16 vCPUs (AMD EPYC).", "PBEsol+U search for the lowest filling of the orbitals, 2 runs (14 atoms, 12 k-points, spin-polarised, light settings): 9 to 63 s each on 4 vCPUs (Intel Xeon).", "PBEsol+U relaxation (14 atoms, 36 k-points, spin-polarised, 6 steps): 23 s on 16 vCPUs (Intel Xeon).", "PBEsol+U single point with band energies, 3 runs (14 atoms, 175 k-points, spin-polarised): from 12 s (bands at 30 k-points) to 52 s (bands at 156 k-points) on 16 vCPUs, summing to 1.9 min.", "PBEsol+U DFPT permittivity and Born charges with their ground state (14 atoms, 100 k-points, further k-points of its own for the field's response, spin-polarised): 2.7 min on 16 vCPUs (Intel Xeon).", "phono3py and FourPhonon, phonon Boltzmann transport with three-phonon scattering and randomly sampled four-phonon processes, after a fit of force constants to given forces (7 atoms, 1,683 three-phonon q-points): 7.8 min on 16 vCPUs (AMD EPYC).", "Together these used 26 vCPU-hours."]}}